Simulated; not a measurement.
{"material": "amorphous Si₅₄Al₂₈Ge₁₈ oxide", "nominal_atomic_percent": {"Al": 9.79, "Ge": 6.29, "O": 65.03, "Si": 18.88}, "how_its_cells_were_made": "The learned potential PET-MAD-S 1.6 cooled 6 melts of about 101 atoms (starting temperature 3900 to 4500 K) at 86 to 99 K/ps, with its pressure corrected to DFT's, to 45% of their starting temperature, and then to 300 K in a few ps. VASP, in r²SCAN+rVV10 without spin, then relaxed each glass's atoms and volume at 0 K. Springs kept the hot anions from pairing. So fast a quench leaves more disorder than a real glass has, and the composition may really crystallise or unmix.", "cell": "Number 5 of 6. One cell's values scatter about the glass's.", "atoms_in_the_cell": {"Al": 10, "Ge": 6, "O": 65, "Si": 19}, "structure": {"method": "A learned potential's quench, last relaxed in r²SCAN+rVV10 by our DFT code.", "cubic_cell_side_angstrom": 11.285, "positions_angstrom": {"Al": [[9.31, 5.53, 9.41], [9.25, 5.32, 6.73], [5.88, 5.64, 4.11], [4.2, 9.68, 0.81], [10.88, 5.94, 3.96], [5.52, 1.07, 11.03], [1.32, 7.64, 1.85], [0.93, 6.68, 6.21], [5.0, 0.57, 2.81], [2.95, 1.13, 10.64]], "Ge": [[8.43, 8.3, 7.99], [7.32, 2.66, 1.48], [6.63, 7.61, 1.49], [9.35, 2.83, 7.61], [0.82, 1.39, 1.51], [9.63, 8.51, 2.43]], "O": [[10.42, 6.15, 5.71], [4.36, 2.28, 10.35], [0.98, 8.41, 9.47], [9.67, 8.87, 9.03], [9.11, 11.08, 10.72], [4.02, 1.87, 3.31], [3.0, 6.75, 9.46], [8.4, 2.17, 0.22], [6.32, 6.81, 2.97], [8.32, 2.75, 2.87], [4.45, 10.13, 8.22], [8.88, 9.05, 6.51], [8.04, 4.87, 10.29], [6.35, 10.45, 6.4], [2.98, 4.33, 3.38], [2.48, 0.45, 9.17], [8.27, 0.67, 5.41], [1.4, 9.35, 2.14], [10.59, 8.95, 0.13], [3.87, 3.23, 5.58], [4.12, 6.25, 4.72], [0.17, 0.18, 0.42], [3.74, 10.54, 2.43], [5.58, 4.01, 3.68], [6.31, 6.59, 0.11], [3.16, 8.79, 11.11], [6.51, 4.11, 1.01], [8.39, 7.78, 1.49], [6.8, 8.76, 8.37], [6.78, 0.72, 9.98], [5.08, 2.94, 7.94], [2.39, 7.73, 6.14], [3.01, 4.16, 9.03], [10.33, 1.96, 4.27], [1.36, 5.71, 7.58], [5.97, 1.7, 5.87], [6.29, 6.03, 5.77], [10.97, 7.25, 2.67], [2.66, 6.93, 2.67], [6.19, 11.26, 3.89], [10.15, 4.52, 3.41], [9.7, 10.23, 2.02], [1.29, 5.89, 4.59], [8.49, 3.77, 6.38], [8.63, 6.51, 7.93], [5.47, 4.62, 9.93], [10.34, 1.64, 6.81], [4.08, 5.79, 7.34], [1.42, 0.57, 2.94], [5.01, 8.2, 6.52], [2.25, 9.95, 4.57], [9.35, 8.59, 4.15], [10.88, 2.57, 1.83], [2.0, 10.2, 7.13], [5.77, 9.09, 1.23], [2.09, 2.0, 0.54], [10.03, 4.4, 8.22], [6.03, 1.38, 1.44], [10.53, 10.79, 5.24], [0.2, 8.57, 5.85], [3.65, 0.95, 6.86], [10.35, 6.6, 10.16], [8.85, 1.9, 8.96], [1.34, 6.99, 0.28], [4.21, 11.27, 0.01]], "Si": [[8.3, 1.13, 10.26], [4.62, 2.2, 6.57], [2.17, 10.43, 3.02], [1.8, 9.2, 5.91], [4.14, 3.31, 3.96], [10.76, 8.13, 10.01], [9.93, 2.97, 3.09], [10.19, 10.49, 0.47], [6.69, 0.35, 5.36], [4.48, 3.55, 9.29], [2.77, 5.86, 3.82], [2.17, 7.74, 10.41], [10.03, 9.28, 5.43], [5.64, 9.4, 7.38], [6.61, 5.07, 10.98], [9.84, 0.97, 5.42], [3.15, 11.08, 7.88], [4.84, 6.63, 6.22], [2.78, 5.63, 8.33]]}}, "density": {"method": "The volume that VASP's r²SCAN+rVV10 gave after the learned potential's quench.", "known_error": "It was 4% from the measured density (root mean square) in 45 oxide glasses and dense films.", "g_per_cm3": 2.63}, "thermal_conductivity": {"method": "Calculated by the harmonic theory of Allen and Feldman, in r²SCAN+rVV10 without spin, by our plane-wave PAW DFT code. That relaxed the cell's atoms again at its volume, to 0.003 eV/Å, and found its force constants by perturbation theory, at 500 eV and Γ. They were interpolated to 4×4×4 wavevectors, with the long-ranged forces of the Born charges. A mode's diffusivity sums its couplings to the others by the heat flux, and we gave that sum's delta function a Gaussian's standard deviation of 1.4 meV, which is four spacings of the lower half of the modes. The modes have Bose–Einstein statistics, and the structure is frozen at every temperature. Anharmonicity, the long free paths of sound waves, any electrons' heat and a film's interfaces are left out.", "known_error": "It usually reads low, and it failed its check on films. For about 55 bulk oxide glasses at room temperature, it gave a median 0.8 of the measured value, and 0.65 to 1.1 for eight in ten. About a quarter of those were measured as diffusivities, which we multiplied by our own heat capacities. For 19 oxide and nitride films the median was 0.8 too, but that range was 0.5 to 1.6, and it predicted the changes between one laboratory's films no better than assuming none. In–Zn and In–Ga–Zn oxides read 0.45 to 0.75, and no oxide of Hf or Zr could be checked. Other temperatures are nearly unchecked, and the cold values can be much lower still, as Si₃N₄'s was at 100 K.", "at_300_k_w_per_m_k": 0.846, "along_x_y_and_z_at_300_k_w_per_m_k": [0.788, 0.888, 0.861], "by_temperature_w_per_m_k": {"100 K": 0.45, "150 K": 0.608, "200 K": 0.714, "250 K": 0.789, "300 K": 0.846, "400 K": 0.923, "500 K": 0.971, "600 K": 1.0}}, "dielectric_response": {"method": "Perturbation theory in r²SCAN+rVV10 by our DFT code, on a shifted 2×2×2 mesh, with the ions' part from the harmonic modes at Γ. One soft mode can dominate that part in a cell.", "known_error": "These weren't themselves checked against measurements. In 356 oxide cells both constants were a median 2% above those of a method in VASP, whose static constant erred by about 25% against measured oxides. That one was 1.6 to 1.8 times too high for five of nine films with much La or Zr, and only 0.4 to 0.6 of the four highest measured constants, those of Nb₂O₅, SrTa₂O₆, LaLuO₃ and a bismuth borate.", "electronic_dielectric_constant": 2.34, "static_dielectric_constant": 4.7, "mean_born_charges_e": {"Al": 2.63, "Ge": 3.23, "O": -1.65, "Si": 3.24}}, "run_times": ["r²SCAN+rVV10 relaxation, perturbation theory with a field and Allen–Feldman sums in our DFT code (100 atoms): 521 s on 16 vCPUs (AMD EPYC)."]}